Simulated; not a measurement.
{"formula": "Mg4InBi", "space_group": "P4/mmm", "property": "orbital make-up of the electronic states", "method": {"name": "r²SCAN, with Löwdin's projections of the states", "program": "our DFT code", "known_error": "In our tests on 61 crystals, our DFT code and VASP agreed within 0.05 eV on a centre and 1 point on a share nine times in ten, but another choice of orbitals often changes a share by 10 to 60% of itself, and typically moves a centre by 0.1 eV, or by 0.3 for an early metal's d and 0.7 for a metal's p."}, "notes": ["Our DFT code projects the states on free atoms' orbitals, made orthogonal by Löwdin's method, and our own script averages over energy, so counts and shares are approximate.", "A shell's centre is the mean energy of the middle 80% of its filled states, over all its element's atoms, and its marks are the means around their 10% and 90% points. Its count includes its share of the bonds, so a formally empty shell has one too.", "Energies are from the Fermi level, and states are counted down to −17 eV. A shell may have gaps between its marks, so its centre is a mean and needn't be a level. Weight in a distant band can pull a mark far out, and the centre too.", "Densities of states are of both spins, and are converged to about 5%, except beside narrow peaks and in dips. Those at the Fermi level are averaged over about 0.1 eV, so beside a steep edge they take in its tail.", "The rest of the states lies in shells that aren't named, such as most elements' outer s, or in no orbital, as between the atoms. Most metals' empty p shells aren't projected on, so their neighbours' counts and shares take in part of that weight.", "These states are calculated without spin–orbit coupling, which would split Bi 6p and In 5p."], "values": {"filled_shells": {"In 5s": {"electrons_per_atom": 1.6, "centre_eV": -6.15, "lower_mark_eV": -7.2, "upper_mark_eV": -2.9}, "In 5p": {"electrons_per_atom": 4.3, "centre_eV": -1.99, "lower_mark_eV": -4.3, "upper_mark_eV": -0.5}, "Bi 6s": {"electrons_per_atom": 1.9, "centre_eV": -11.58, "lower_mark_eV": -11.8, "upper_mark_eV": -9.0}, "Bi 6p": {"electrons_per_atom": 4.9, "centre_eV": -3.08, "lower_mark_eV": -4.5, "upper_mark_eV": -1.3}}, "states_at_the_fermi_level_per_eV_per_atom": 0.077, "mean_states_per_eV_per_atom_in_ranges_from_the_fermi_level": {"−1.5 to 0 eV": 0.31, "−0.3 to 0 eV": 0.16, "0 to 0.3 eV": 0.05, "0 to 1.5 eV": 0.27}, "shares_at_the_fermi_level_percent": {"In 5p": 49, "Bi 6p": 15, "the rest": 35}, "states_at_the_fermi_level_per_eV_per_atom_of_its_element": {"In 5s": 0.001, "In 5p": 0.23, "Bi 6s": 0.001, "Bi 6p": 0.069}}, "structure": {"cell": {"a": 4.825, "c": 6.908}, "sites": [["Mg", "4i", 0, 0.5, 0.2288], ["In", "1a", 0, 0, 0], ["Bi", "1d", 0.5, 0.5, 0.5]], "relaxed_in": "r²SCAN", "starting_structure": "a calculated one from the Alexandria database"}, "ground_state": {"method": "r²SCAN", "program": "our DFT code", "energy_above_hull_meV_per_atom": 13, "magnetic_order": "none"}, "notes_on_the_results": {"notes": ["Within 1.5 eV of the Fermi level the density of states, per eV and atom and averaged over about 0.1 eV, is highest (0.46) at +1.30 eV. Within 1.5 eV of the Fermi level it is lowest (0.043) at +0.10 eV."]}, "run_times": {"this_property": ["Our DFT code, r²SCAN single point with density of states (6 atoms, 320 k-points, 1,960-point k-mesh for the density of states): 28 s on 4 vCPUs (Intel Xeon)."]}}